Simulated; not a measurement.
{"formula": "K2Ni2TeO6", "space_group": "C2/m", "property": "orbital make-up of the electronic states", "method": {"name": "r²SCAN+U (U = 2.4 eV on Ni), with Löwdin's projections of the states", "program": "our DFT code", "known_error": "In our tests on eleven compounds of Cr to Ni, VASP's U, which acts on other orbitals than our DFT code's, gave the d states 1 to 9 points more of the valence edge, in one made the lowest empty state another band's, and moved the d states' centre up by up to 0.4 eV and the anion's p down by up to 0.6 in the five where those were compared, while another choice of orbitals often changes a share by 10 to 60% of itself."}, "notes": ["Our DFT code projects the states on free atoms' orbitals, made orthogonal by Löwdin's method, and our own script averages over energy, so counts and shares are approximate.", "A shell's centre is the mean energy of the middle 80% of its filled states, over all its element's atoms, and its marks are the means around their 10% and 90% points. Its count includes its share of the bonds, so a formally empty shell has one too.", "What a shell has below the lowest energy that is counted, as in the 2s bands of N, O and F, is left out, so its count can be short.", "Energies are from the valence-band top, and states are counted down to −12 eV, or −17 for K 3p and Te 5s. A shell may have gaps between its marks, so its centre is a mean and needn't be a level. Weight in a distant band can pull a mark far out, and the centre too.", "The U lowers the filled states of the shell that it acts on and raises the empty ones, so these figures depend on its size.", "The shares of the highest filled and the lowest empty state are means over any states that are degenerate with them. Those within 0.3 eV can differ, since a flatter band nearby can outweigh that state.", "These states are calculated without spin–orbit coupling, which would split Te 5p.", "The remaining notes are on the crystal's structure and ground state.", "In our tests on oxides of divalent Mn or Ni, the gap in r²SCAN with a U was mostly too narrow, by up to 1.8 eV.", "r²SCAN+U can choose the wrong magnetic order, or give one to a crystal that really has none."], "caution": "Some of these results are doubtful; see the notes after them.", "values": {"filled_shells": {"K 3p": {"electrons_per_atom": 5.9, "centre_eV": -12.5, "lower_mark_eV": -13.1, "upper_mark_eV": -12.1}, "Ni 3d": {"electrons_per_atom": 8.2, "centre_eV": -2.4, "lower_mark_eV": -4.8, "upper_mark_eV": -0.7}, "Te 5s": {"electrons_per_atom": 0.7, "centre_eV": -9.34, "lower_mark_eV": -9.5, "upper_mark_eV": -8.3}, "Te 5p": {"electrons_per_atom": 1.2, "centre_eV": -5.45, "lower_mark_eV": -5.9, "upper_mark_eV": -3.3}, "O 2p": {"electrons_per_atom": 5.1, "centre_eV": -2.65, "lower_mark_eV": -5.4, "upper_mark_eV": -0.6}}, "shares_within_0.3_eV_of_the_valence_band_top_percent": {"O 2p": 72, "Ni 3d": 25, "the rest": 2}, "shares_within_0.3_eV_of_the_conduction_band_bottom_percent": {"O 2p": 28, "Te 5s": 14, "Ni 3d": 1, "the rest": 57}, "shares_of_the_highest_filled_state_percent": {"O 2p": 74, "Ni 3d": 24, "the rest": 2}, "shares_of_the_lowest_empty_state_percent": {"O 2p": 23, "Te 5s": 12, "Ni 3d": 1, "the rest": 63}}, "structure": {"cell": {"a": 5.302, "b": 9.132, "c": 6.496, "beta": 108.48}, "sites": [["K", "4g", 0, 0.1754, 0], ["Ni", "4h", 0, 0.334, 0.5], ["Te", "2c", 0, 0, 0.5], ["O", "4i", 0.2445, 0, 0.3308], ["O", "8j", 0.2193, 0.156, 0.6712]], "relaxed_in": "r²SCAN+U (U = 2.4 eV on Ni)", "starting_structure": "a calculated one from the Alexandria database"}, "ground_state": {"method": "r²SCAN+U", "program": "our DFT code", "energy_above_hull_meV_per_atom": 0, "magnetic_order": "antiferromagnetic"}, "notes_on_the_results": {"notes": ["The highest energy at which K 3p holds most of the states is −12.00 eV, and the next band begins 2.35 eV above that.", "The rest of the states lies in shells that aren't named, such as most elements' outer s, or in no orbital, as between the atoms. At the conduction-band bottom it is so large that the named shells are a poor description. Most metals' empty p shells aren't projected on, so their neighbours' counts and shares take in part of that weight."]}, "run_times": {"this_property": ["Our DFT code, r²SCAN+U single point with density of states (22 atoms, 80 k-points, 704-point k-mesh for the density of states, spin-polarised): 39 s on 16 vCPUs (AMD EPYC)."]}}